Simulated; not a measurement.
{"material": "amorphous SiO₂/largely crystalline HfO₂ with an oxide layer of 75% Tc and 25% Ge", "family": "dipole layers between amorphous silica and largely crystalline hafnia", "design": {"dopant": "Ge", "codopant": "Tc", "share": 75}, "added_cations_1e14_per_cm2": {"Ge": 1.81, "Tc": 5.44}, "method": "Learned potentials made this structure. NEP89 quenched the two films, and PET-MAD relaxed them, and then, with every mass set to 25 u, melted the middle of the stack at 5000 K, held it at 3200 K for 4.5 ps, cooled it to 1400 K in 9 ps and then to 100 K, and relaxed it. r²SCAN at 500 eV (PAW, Γ point, dipole correction) then relaxed it for up to 12 steps, towards 0.12 eV/Å. Atoms tagged 0 stayed where the potentials put them, and those tagged 2 moved as one body. The undoped stacks' and crystalline oxides' values were calculated beforehand in the DFT code, with the same PAW files. A threshold shift is the vacuum step of a blank, which is the same stack with a layer of HfO₂, less this stack's. In trials with Tc alone, no chain of bonds joined the silica to the hafnia in 8 of 11 cells. The shift of such a cell is that of two separate faces with the oxide between them, and not of a bonded gate stack.", "check_against_measurements": "This method missed its check: for six elements, differences between mean shifts were 0.32 V off, where 0.25 was allowed and predicting no change gives 0.44. That supports a large change's direction, and not its size. The other quantities are unchecked. No measured shift was compared for Ge. No measured shift was compared for Tc.", "limits": "There is no silicon channel, gate metal or fixed charge, and the layer was put at the interface by hand. The potentials have no explicit long-range electrostatics. PET-MAD's energies favour large dipoles more than r²SCAN's do, so it probably exaggerates differences between layers. The slab's free faces can set its gap. The melt's height is fixed by an assumed volume for each oxide, which the added thickness mostly repeats.", "note": "This is one small glass. Its step scatters from glass to glass by 0.6 to 1.2 V, depending on the layer, so only the mean of many is a prediction. A state's shares are as the DFT code divides it among the atoms, and another division would give other shares.", "zero_of_the_shifts": "The blank only adds HfO₂ to HfO₂, which should shift nothing, yet its vacuum step lies 0.26 ± 0.05 V from that of the stack with no layer, for an unknown cause. So the zero of these shifts is unsure by about that much, and those from the blank were mostly more negative than the measured ones.", "left_out_of_the_mean_because": "the gap was under 0.2 eV", "r2SCAN": {"vacuum_step_hafnia_less_silica_eV": -2.728, "slab_gap_eV": 0.048, "highest_filled_state_shares": {"O": 0.96, "Si": 0.03, "Hf": 0.0, "Tc": 0.01, "Ge": 0.0}, "lowest_empty_state_shares": {"O": 0.48, "Si": 0.01, "Hf": 0.02, "Tc": 0.49, "Ge": 0.01}, "threshold_shift_V": 1.626, "largest_force_left_eV_per_angstrom": 0.118, "dopants": {"Ge": {"effective_coordination_number": 4.36, "oxygen_bond_angstrom": 1.794, "share_of_its_oxygens_on_Si": 0.0, "share_of_its_oxygens_on_Hf": 0.62}, "Tc": {"effective_coordination_number": 3.97, "oxygen_bond_angstrom": 1.737, "share_of_its_oxygens_on_Si": 0.23, "share_of_its_oxygens_on_Hf": 0.15}}, "Si_O_Si_bridges": 45, "oxygens_on_one_Si": 6, "O_O_bonds": 0}, "structure_from_the_learned_potentials": {"cell_angstrom": [10.5, 10.5, 31.0], "elements": "O Si O Si O O Si Si O Si O Si O O O O Si O O O O Si Si O O O Si O O O O O Si O O O O Si O O O O Si O O Si Si Si O O O Si O O Si O O O O O O Si Si O O O O O Si Si Si Si O O O O O Hf O Hf O Hf O O O O Hf O O O Hf O O O Hf Hf O O O O O Hf O O O Hf O O O O O Hf Hf Hf Hf Hf Hf O O Hf O O O O Hf Hf O Hf O O Hf O Hf O O O O Hf Hf Hf O O O O O O O O O O O Tc O Tc O O O Ge O O O O O Tc Tc O O O O Tc O O Tc O O Ge O", "tags": "110001111000001110101000011001101010100010010100000011001001111111111100121211121111221212211211111221221222122112122122212212122222111122121211111111111111111111111111111111111", "positions_angstrom": [[1.459, 0.967, 12.802], [7.048, 2.384, 11.984], [5.775, 4.204, 5.293], [0.482, 7.724, 5.936], [7.397, 4.171, 7.303], [2.857, 3.913, 9.816], [5.89, 0.833, 9.936], [1.996, 10.178, 11.953], [9.146, 3.426, 9.551], [7.151, 4.893, 5.856], [1.87, 5.605, 8.172], [2.647, 4.184, 8.182], [4.549, 8.046, 6.194], [10.038, 4.964, 7.168], [6.56, 2.194, 9.262], [7.656, 5.333, 9.636], [6.545, 6.467, 9.46], [0.224, 9.252, 5.392], [7.518, 7.75, 9.548], [6.677, 8.81, 7.307], [5.906, 1.295, 11.538], [1.114, 0.074, 5.845], [10.056, 5.0, 5.537], [2.691, 8.866, 8.097], [0.391, 0.531, 7.213], [4.718, 9.803, 17.723], [2.859, 4.529, 11.356], [0.072, 7.45, 7.512], [1.223, 1.496, 5.063], [10.206, 5.828, 9.704], [1.186, 8.754, 11.952], [8.544, 4.627, 5.032], [3.253, 9.559, 9.539], [0.797, 4.043, 5.056], [2.117, 3.63, 12.495], [3.434, 2.932, 5.348], [6.991, 10.203, 9.652], [5.918, 7.465, 6.825], [4.088, 4.281, 7.447], [10.306, 6.548, 5.054], [4.44, 7.356, 12.768], [8.363, 1.619, 7.398], [0.286, 5.98, 8.192], [0.467, 2.582, 11.043], [2.669, 10.062, 5.898], [9.031, 4.869, 10.298], [9.507, 0.617, 8.02], [7.537, 9.067, 8.653], [5.611, 6.534, 8.118], [2.092, 7.518, 5.884], [8.942, 9.605, 8.125], [4.738, 3.371, 6.25], [8.44, 1.755, 11.444], [9.934, 0.905, 9.512], [7.131, 2.637, 7.788], [1.788, 3.089, 7.31], [9.106, 4.689, 11.959], [5.706, 2.26, 7.021], [6.842, 6.506, 5.888], [6.589, 3.813, 11.39], [5.559, 7.963, 15.062], [9.59, 2.142, 10.406], [5.744, 5.099, 11.857], [5.577, 6.215, 10.702], [4.291, 4.513, 12.106], [9.137, 4.068, 18.386], [4.51, 0.167, 9.357], [2.205, 0.04, 10.366], [0.998, 2.491, 12.543], [8.973, 3.841, 13.403], [1.808, 2.898, 5.672], [3.081, 8.616, 6.532], [1.931, 0.135, 22.246], [2.006, 8.944, 25.964], [5.5, 0.139, 22.304], [5.507, 8.942, 25.96], [8.996, 7.965, 22.136], [1.815, 9.491, 20.51], [9.014, 0.159, 22.295], [3.758, 2.545, 25.526], [0.319, 5.417, 20.391], [3.714, 1.456, 21.809], [8.957, 5.391, 22.252], [3.679, 2.792, 20.205], [3.76, 4.014, 24.135], [7.259, 4.013, 24.144], [7.22, 1.656, 21.823], [2.015, 6.501, 25.908], [0.184, 8.215, 20.348], [0.256, 4.017, 24.147], [7.256, 2.54, 25.53], [2.094, 9.248, 18.402], [3.596, 5.342, 20.415], [9.006, 6.5, 25.915], [1.953, 4.085, 20.632], [0.309, 6.788, 21.82], [5.415, 2.613, 22.048], [7.992, 5.92, 19.931], [1.994, 5.425, 22.331], [2.01, 3.693, 25.956], [7.261, 1.288, 23.944], [3.84, 6.732, 21.817], [3.765, 6.542, 23.95], [0.249, 1.291, 23.949], [2.591, 3.596, 15.759], [5.51, 5.132, 24.432], [0.254, 9.263, 24.15], [7.26, 6.541, 23.953], [2.868, 9.442, 15.726], [3.755, 9.262, 24.143], [9.005, 3.692, 25.964], [0.226, 1.569, 21.844], [9.111, 4.12, 20.522], [3.758, 7.794, 25.536], [5.286, 4.018, 20.473], [0.256, 7.796, 25.543], [9.007, 5.133, 24.44], [2.208, 7.925, 21.754], [5.508, 1.249, 25.896], [7.257, 7.793, 25.54], [3.756, 1.288, 23.944], [5.556, 7.964, 22.125], [7.259, 9.26, 24.146], [5.508, 6.498, 25.909], [9.013, 9.422, 20.686], [0.255, 2.545, 25.534], [7.198, 3.239, 20.352], [5.508, 10.376, 24.427], [0.259, 6.543, 23.958], [9.005, 8.944, 25.968], [2.005, 10.38, 24.433], [5.504, 3.69, 25.956], [7.349, 6.79, 21.841], [9.009, 0.906, 17.866], [7.484, 9.931, 16.144], [1.885, 4.126, 18.389], [2.005, 1.253, 25.9], [9.005, 10.38, 24.434], [5.581, 9.408, 20.692], [2.01, 5.133, 24.434], [7.285, 8.196, 20.232], [9.003, 1.25, 25.907], [7.227, 0.195, 20.381], [5.653, 5.386, 22.052], [10.385, 3.301, 16.401], [8.97, 4.717, 14.804], [8.887, 8.595, 18.354], [1.888, 1.521, 17.383], [3.53, 8.3, 10.473], [3.303, 9.585, 12.736], [2.111, 7.194, 13.801], [8.744, 4.407, 16.697], [10.222, 9.789, 16.02], [1.568, 3.128, 16.997], [6.48, 5.776, 13.158], [3.69, 7.142, 17.285], [7.609, 2.904, 13.464], [4.92, 6.648, 18.514], [7.287, 3.64, 16.583], [2.348, 6.074, 11.375], [6.771, 8.744, 12.685], [5.468, 5.034, 18.682], [0.175, 0.199, 20.31], [8.9, 9.941, 17.038], [3.355, 8.942, 17.229], [8.99, 2.681, 22.047], [3.755, 10.367, 20.417], [4.435, 7.713, 19.874], [10.302, 2.91, 13.558], [2.818, 7.675, 12.34], [8.514, 6.162, 17.115], [2.009, 2.658, 22.107], [6.642, 7.533, 13.835], [6.325, 7.481, 17.852], [0.259, 2.907, 20.287], [7.844, 7.1, 18.604], [8.149, 7.454, 14.577]]}, "structure_after_r2SCAN": {"cell_angstrom": [10.5, 10.5, 31.0], "elements": "O Si O Si O O Si Si O Si O Si O O O O Si O O O O Si Si O O O Si O O O O O Si O O O O Si O O O O Si O O Si Si Si O O O Si O O Si O O O O O O Si Si O O O O O Si Si Si Si O O O O O Hf O Hf O Hf O O O O Hf O O O Hf O O O Hf Hf O O O O O Hf O O O Hf O O O O O Hf Hf Hf Hf Hf Hf O O Hf O O O O Hf Hf O Hf O O Hf O Hf O O O O Hf Hf Hf O O O O O O O O O O O Tc O Tc O O O Ge O O O O O Tc Tc O O O O Tc O O Tc O O Ge O", "tags": "110001111000001110101000011001101010100010010100000011001001111111111100121211121111221212211211111221221222122112122122212212122222111122121211111111111111111111111111111111111", "positions_angstrom": [[1.246, 0.876, 12.714], [6.973, 2.444, 11.953], [5.775, 4.204, 5.293], [0.482, 7.724, 5.936], [7.397, 4.171, 7.303], [2.831, 3.84, 9.792], [5.875, 0.816, 9.938], [1.843, 10.105, 11.891], [9.094, 3.446, 9.461], [7.151, 4.893, 5.856], [1.87, 5.605, 8.172], [2.647, 4.184, 8.182], [4.549, 8.046, 6.194], [10.038, 4.964, 7.168], [6.534, 2.187, 9.263], [7.58, 5.318, 9.625], [6.518, 6.492, 9.469], [0.224, 9.252, 5.392], [7.52, 7.749, 9.545], [6.677, 8.81, 7.307], [5.867, 1.319, 11.532], [1.114, 0.074, 5.845], [10.056, 5.0, 5.537], [2.691, 8.866, 8.097], [0.391, 0.531, 7.213], [4.397, 9.756, 17.198], [2.774, 4.438, 11.318], [0.072, 7.45, 7.512], [1.223, 1.496, 5.063], [10.164, 5.845, 9.684], [0.994, 8.698, 11.798], [8.544, 4.627, 5.032], [3.217, 9.507, 9.549], [0.797, 4.043, 5.056], [2.147, 3.459, 12.466], [3.434, 2.932, 5.348], [6.995, 10.202, 9.664], [5.918, 7.465, 6.825], [4.088, 4.281, 7.447], [10.306, 6.548, 5.054], [4.073, 7.179, 12.846], [8.363, 1.619, 7.398], [0.286, 5.98, 8.192], [0.4, 2.662, 10.986], [2.669, 10.062, 5.898], [8.982, 4.884, 10.223], [9.507, 0.617, 8.02], [7.537, 9.067, 8.653], [5.611, 6.534, 8.118], [2.092, 7.518, 5.884], [8.942, 9.605, 8.125], [4.738, 3.371, 6.25], [8.378, 1.852, 11.395], [9.898, 0.905, 9.525], [7.131, 2.637, 7.788], [1.788, 3.089, 7.31], [9.048, 4.7, 11.877], [5.706, 2.26, 7.021], [6.842, 6.506, 5.888], [6.488, 3.897, 11.449], [4.748, 8.073, 15.144], [9.534, 2.184, 10.345], [5.625, 5.188, 11.888], [5.575, 6.323, 10.748], [4.184, 4.572, 12.063], [8.919, 3.886, 18.072], [4.508, 0.08, 9.421], [2.168, 0.01, 10.347], [0.927, 2.436, 12.472], [8.937, 3.834, 13.275], [1.808, 2.898, 5.672], [3.081, 8.616, 6.532], [1.78, 0.005, 21.879], [1.853, 8.826, 25.611], [5.34, 0.026, 21.954], [5.353, 8.824, 25.607], [8.827, 7.858, 21.781], [1.661, 9.352, 20.104], [8.862, 0.049, 21.941], [3.604, 2.427, 25.173], [0.161, 5.302, 20.05], [3.55, 1.324, 21.454], [8.8, 5.276, 21.916], [3.52, 2.666, 19.875], [3.606, 3.896, 23.782], [7.106, 3.895, 23.791], [7.065, 1.542, 21.474], [1.862, 6.383, 25.556], [0.009, 8.091, 19.989], [0.103, 3.899, 23.795], [7.103, 2.422, 25.178], [1.987, 8.965, 18.06], [3.454, 5.216, 20.096], [8.853, 6.382, 25.563], [1.802, 3.973, 20.313], [0.151, 6.677, 21.463], [5.253, 2.491, 21.718], [7.858, 5.836, 19.607], [1.831, 5.317, 21.986], [1.857, 3.575, 25.603], [7.107, 1.17, 23.592], [3.693, 6.628, 21.471], [3.612, 6.424, 23.597], [0.096, 1.173, 23.597], [2.537, 3.243, 15.541], [5.356, 5.014, 24.079], [0.101, 9.145, 23.798], [7.106, 6.423, 23.601], [2.354, 9.243, 15.408], [3.602, 9.144, 23.791], [8.851, 3.574, 25.611], [0.08, 1.441, 21.487], [8.952, 4.005, 20.196], [3.605, 7.676, 25.184], [5.128, 3.892, 20.151], [0.103, 7.678, 25.191], [8.853, 5.014, 24.087], [2.052, 7.802, 21.364], [5.355, 1.13, 25.543], [7.104, 7.675, 25.187], [3.602, 1.17, 23.592], [5.402, 7.864, 21.805], [7.106, 9.142, 23.793], [5.355, 6.38, 25.557], [8.864, 9.318, 20.332], [0.102, 2.426, 25.181], [7.043, 3.118, 20.034], [5.354, 10.258, 24.074], [0.106, 6.425, 23.606], [8.851, 8.826, 25.615], [1.852, 10.262, 24.08], [5.351, 3.572, 25.604], [7.19, 6.678, 21.509], [9.141, 0.81, 17.369], [7.114, 10.145, 15.986], [1.837, 4.067, 18.095], [1.852, 1.134, 25.548], [8.852, 10.262, 24.081], [5.415, 9.296, 20.351], [1.856, 5.015, 24.081], [7.106, 8.084, 19.896], [8.85, 1.132, 25.554], [7.064, 0.085, 20.028], [5.501, 5.273, 21.72], [10.316, 3.403, 16.138], [8.926, 4.81, 14.62], [8.641, 8.608, 18.032], [1.533, 1.409, 17.263], [3.37, 8.214, 10.487], [3.04, 9.426, 12.766], [1.627, 7.049, 13.648], [8.62, 4.456, 16.436], [9.721, 9.495, 15.411], [1.436, 3.01, 16.774], [6.196, 5.886, 13.265], [3.422, 6.888, 17.032], [7.574, 2.917, 13.435], [4.73, 6.495, 18.181], [7.127, 3.788, 16.221], [2.135, 5.94, 11.304], [6.173, 8.863, 12.872], [5.337, 4.902, 18.378], [0.026, 0.077, 19.947], [8.64, 9.885, 16.624], [3.158, 8.715, 16.757], [8.843, 2.563, 21.706], [3.602, 10.245, 20.048], [4.314, 7.575, 19.556], [10.251, 2.911, 13.484], [2.475, 7.536, 12.28], [8.5, 6.162, 16.934], [1.854, 2.538, 21.778], [5.94, 7.636, 13.971], [6.135, 7.336, 17.506], [0.109, 2.799, 19.95], [7.643, 7.078, 18.327], [7.365, 7.603, 14.875]]}, "run_times": ["melt and quench of 2 cells with the learned potential PET-MAD, 64 runs (177 atoms): 2,318 to 9,558 s each on 4 vCPUs (AMD EPYC, Intel Xeon).", "r²SCAN relaxation, 124 runs (177 atoms): 171 to 2,116 s each on 16 vCPUs (AMD EPYC, Intel Xeon).", "HSE06 single point, 3 runs (177 atoms): 938 to 993 s each on 16 vCPUs (AMD EPYC)."]}